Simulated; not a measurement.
{"formula": "HfS2", "space_group": "P6_3/mmc", "property": "point defect", "of": {"defect": "interstitial Li"}, "method": {"name": "HSE06 supercell at one k-point, with the atoms held where r²SCAN+rVV10 left them after a search in PBEsol, and corrected for its size", "program": "VASP 6.6.1, with our DFT code for the band gap and the permittivities, and pydefect 0.10.1 for the correction", "known_error": "This sort of defect wasn't checked systematically, but donors' levels deeper than 0.1 eV were 0.3 eV from measured ones on average, and anion vacancies' 0.5 eV."}, "notes": ["Charges from +1 to −1 were calculated, in a supercell of 54 atoms whose images lie 10.9 Å apart. There, at one mean-value k-point, away from Γ, VASP relaxed eight defect structures with PBEsol, and then, with r²SCAN+rVV10, the best at each charge that the defect held. A relaxation stops, often at its first step in the second functional, once it is predicted to gain under 4 meV more in the first or 8 meV in the second, and that gain is counted. One that runs out of steps may have up to 50 meV left. The size correction (after Kumagai and Oba) uses a static permittivity of 4 to 32 by axis.", "Only the nearest neighbours are listed, so longer bonds may be left out.", "A shallow level's depth isn't the hybrid's own, since the model takes its mass and permittivity from the study in r²SCAN.", "The remaining notes are on the crystal's structure and ground state.", "The gap in r²SCAN+rVV10 is typically 20 to 30% too narrow, by our tests."], "caution": "Some of these results are doubtful; see the notes after them.", "values": {"host_band_gap_eV": 1.88, "stable_charges": [1, 0], "transition_levels": [{"charges": "+1/0", "above_valence_band_eV": 1.85, "below_conduction_band_eV": 0.03, "kind": "shallow donor"}]}, "structure": {"cell": {"a": 3.63, "c": 12.9}, "sites": [["Hf", "2a", 0, 0, 0], ["S", "4f", "1/3", "2/3", 0.1114]], "relaxed_in": "r²SCAN+rVV10", "starting_structure": "a calculated one from the Alexandria database"}, "ground_state": {"method": "r²SCAN+rVV10", "program": "our DFT code", "energy_above_hull_meV_per_atom": 26, "magnetic_order": "none"}, "notes_on_the_results": {"notes": ["VASP then ran HSE06 on two of the defect's structures and on the perfect cell, with the atoms held. Those are the states that were stable in r²SCAN or might become so, and the hybrid hasn't tested any other charge. The valence-band top is the perfect cell's highest level, moved by r²SCAN's step from its k-point to the true top, and the gap of 1.9 eV is HSE06's by our DFT code. These values leave out spin–orbit coupling, which narrows the ground state's gap by 0.03 eV.", "As the Fermi level rises through the gap, the defect's charge goes from +1 to 0. (+1/0) is shallow: no deeper state of its electron was found, and a hydrogen-like model with a calculated band mass of 0.52 free-electron masses binds it by roughly 0.026 eV. No negative state was found to be stable in the gap.", "Counting from the valence-band top, the study from r²SCAN+rVV10's energies, in the same gap, has (+1/0) shallow, about 0.026 eV from the conduction-band bottom by a hydrogen-like model.", "At a charge of +1, it has 6 S at 2.69 to 2.76 Å.", "In HSE06 some of the charge is in a band at a charge of 0, so that state is left out.", "These further numbers aren't settled. A state at a charge of 0 isn't counted, since some of the charge is in a band. If it is counted, then by HSE06's own states, at +1 and 0, (+1/0) lies 0.21 eV inside the conduction band. The energy of so spread an electron depends on the cell. At its one k-point, the perfect crystal's lowest empty level lies 0.27 eV above the conduction-band bottom, and the electron gains up to 0.10 eV by exchange with itself.", "The remaining notes are on the crystal's structure and ground state.", "The crystal lies 26 meV per atom above another structure of this formula, in space group P-3m1."]}, "run_times": {"this_property": ["Our DFT code, r²SCAN single point, 2 runs (6 atoms): 3 s (98 k-points) and 3 s (300 k-points) on 4 vCPUs (AMD EPYC).", "Our DFT code, r²SCAN single point with band energies, 3 runs (6 atoms): from 4 s (98 k-points, bands at 35 k-points) to 8 s (192 k-points, bands at 4 k-points) on 4 vCPUs (AMD EPYC), summing to 17 s.", "Our DFT code, HSE06 single point with band energies (6 atoms, 192 k-points, bands at 1 k-point): 39 s on 16 vCPUs (AMD EPYC).", "Our DFT code, r²SCAN DFPT Γ-point phonons, permittivity and Born charges with their ground state (6 atoms, 192 k-points, 576-point k-mesh for the density and further k-points of its own for the field's response): 39 s on 16 vCPUs (AMD EPYC).", "pydefect, finite-size charge corrections, 9 runs: 2 to 3 s each on 4 vCPUs, summing to 20 s.", "Its runs, timed or not, include those on the perfect crystal, and the semilocal search for the defect's structures."]}}